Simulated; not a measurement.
{"series": "the passivants of one O vacancy (at O208, a vacancy of O) in a stack of SiO₂ on strained Si₀.₇₅Ge₀.₂₅(001), by the passivant", "what_changes": "the passivant", "about": "These values are gathered from the members' own records, and the series may have further members that aren't given here. A pair of members is compared in the methods that have both. The methods disagree on it if two put it in opposite orders, each by more than any stated margin, and it's otherwise too close to tell if one is within that margin. Signs are counted likewise. A percentage is null where the mean size is within the margin. Agreement between methods doesn't show that they're right.", "quantities": [{"quantity": "the binding energy against the free atoms or radicals, in eV, with the Fermi level at mid-gap in Si₀.₇₅Ge₀.₂₅", "methods_and_checks": ["Plane-wave PAW DFT, with waves that fade out about a cutoff of 510 eV and end at 561, the one k-point (¼, ¼, ¼) and 0.01 eV of Gaussian smearing. The meta-GGA r²SCAN and the screened hybrid HSE06 each relaxed all the atoms, at a fixed lattice. The learned potential PET-MAD proposed the forms. Each defect is in its lowest held charge, and a group such as OH is whole unless a note says otherwise. A layer's band edges are calculated apart, in the same functional on a k-mesh, and lined up by the potential at its inner atoms. They are the bulk material's, and lack a thin layer's confinement, though a monolayer's are those of the lone sheet. A crystal's have r²SCAN's shift from spin–orbit coupling, which nothing else has, and a glass's lie in the tails of its bands. Against 10 measured activation energies of H₂'s reaction with dangling bonds and of the H's loss, with zero-point terms, HSE06 was 0.35 eV off on average (16% of their size). That missed our marks, but beat predicting no change between like cases. The others' mean misses were: HISS 0.36 eV (17%), r²SCAN 0.39 eV (18%). At the Si and Ge of a channel, its barriers counted from H₂ in the gas were on average 0.33 eV too low (21%), and its energies to free an H atom 0.48 eV too high (18%). Some of the measured barriers count from H₂ dissolved in the oxide, which could move that first error by 0.1 eV (6%) either way. Those are all in Si, SiGe, SiC or SiO₂, and no other material's, passivant's or step's energy was checked. r²SCAN's anharmonic X–H stretches were on average 2.6% from 12 measured ones, some of them on free surfaces. That failed our check, as it did no better between like cases than predicting no change. Against 10 measured levels of dangling bonds at Si and SiC under SiO₂, HSE06 was 0.58 eV off on average (28% of the gap). That failed our check, as it did no better between like cases than predicting no change. On Si its +1/0 levels were on average 0.31 eV too low (28%), and its 0/−1 levels 0.13 eV too high (12%). On SiC those of a C adatom over a second-layer C, which may not be the measured centre, were 2.01 eV too high (62%). Against 46 measured levels of main-group defects in bulk crystals, placed in the middle of such stacks' channels, HSE06 gave a value for 43, and was 0.13 eV off on average (7% of the gap). That missed our marks, but beat predicting no change between like cases. Against 24 measured levels of transition metals placed likewise, HSE06 was 0.18 eV off on average (13% of the gap). That passed our check. Against 9 measured levels in insulators, which are less surely assigned, HSE06 gave a value for 7, and was 0.54 eV off on average (8% of the insulator's calculated gap), mostly too low. That missed our marks, but beat predicting no change between like cases. Against 36 measured valence offsets at insulators, HSE06 was 0.73 eV off on average (36% of their size), mostly too low. That missed our marks, but beat predicting no change between like cases. HSE06's isotropic hyperfine couplings were a median of 22% from 9 measured ones. That missed our marks, but beat predicting no change between like cases. On SiO₂ on strained Si₀.₇₅Ge₀.₂₅(001): The disorder of so small a cell leaves a built-in field of about 0.5 V/nm in the film, in HSE06, which shifts its levels with depth. The alloy's order has two planes of pure Si and two of half Ge in turn, which a trend with depth will follow. The three planes beside interface 2 have no Ge."], "members": [{"member": "2 Cl", "note": "With the passivant: In HSE06's charge +1 the defect's rebonding has left Si94 short of a bond, about 5 Å away and 2.4 Å into the Si₀.₇₅Ge₀.₂₅ from interface 1, strained Si₀.₇₅Ge₀.₂₅(001) under SiO₂. In charge +1 an unpaired electron is centred there. A carrier on such an atom counts as staying at the defect, but the place given and the model of the images don't follow it there. ", "HSE06": 4.39, "HISS": 4.52, "r²SCAN": 4.8}, {"member": "2 F", "note": "With the passivant: In HSE06 these atoms have left their sites in the clean stack, by up to 1.7 Å: in charge +2, +1 and 0, Si98. The energies and levels of such a charge include that rearrangement.", "HSE06": 9.72, "HISS": 9.91, "r²SCAN": 10.28}, {"member": "2 H", "HSE06": 4.95, "HISS": 5.15, "r²SCAN": 5.1}, {"member": "Cl", "note": "At mid-gap HSE06 has the charge 0 when bare, and +1 with the passivant.", "HSE06": 2.6, "HISS": 2.77, "r²SCAN": 2.71}, {"member": "F", "note": "At mid-gap HSE06 has the charge 0 when bare, and +1 with the passivant.", "HSE06": 4.42, "HISS": 4.68, "r²SCAN": 4.58}, {"member": "H", "note": "At mid-gap HSE06 has the charge 0 when bare, and +1 with the passivant.", "HSE06": 1.78, "HISS": 1.88, "r²SCAN": 1.85}, {"member": "H and Cl", "HSE06": 5.36, "HISS": 5.54, "r²SCAN": 5.62}, {"member": "H and F", "HSE06": 7.36, "HISS": 7.62, "r²SCAN": 7.67}, {"member": "H and NH₂", "HSE06": 5.56, "HISS": 5.77, "r²SCAN": 5.72}, {"member": "H and OH", "HSE06": 6.38, "HISS": 6.6, "r²SCAN": 6.6}, {"member": "N", "note": "At mid-gap HSE06 has the charge 0 when bare, and −1 with the passivant. In HSE06's charge +1 the passivated vacancy has moved or spread, by the test that the bare one has. Such a charge's energies and levels include that rearrangement.", "HSE06": 5.99, "HISS": 5.83, "r²SCAN": 6.25}, {"member": "NH", "HSE06": 6.05, "HISS": 6.25, "r²SCAN": 6.17}, {"member": "OH", "note": "At mid-gap HSE06 has the charge 0 when bare, and +1 with the passivant.", "HSE06": 4.11, "HISS": 4.36, "r²SCAN": 4.2}, {"member": "S", "HSE06": 4.69, "HISS": 4.84, "r²SCAN": 4.89}], "agreement": {"margin": 0.05, "all methods": {"on_each_member's_sign": {"agree": 14, "disagree": 0}, "on_each_pair's_order": {"agree": 89, "disagree": 2}}, "HISS against HSE06": {"on_each_member's_sign": {"agree": 14, "disagree": 0}, "on_each_pair's_order": {"agree": 90, "disagree": 0, "too_close_to_tell": 1}, "mean_difference": 0.169, "mean_absolute_difference_as_percent_of_the_mean_size": 3.7, "mean_absolute_difference_in_changes_between_members_as_percent_of_their_mean_size": 4.6}, "r²SCAN against HSE06": {"on_each_member's_sign": {"agree": 14, "disagree": 0}, "on_each_pair's_order": {"agree": 89, "disagree": 1, "too_close_to_tell": 1}, "mean_difference": 0.22, "mean_absolute_difference_as_percent_of_the_mean_size": 4.2, "mean_absolute_difference_in_changes_between_members_as_percent_of_their_mean_size": 6.8}}}, {"quantity": "the energy that passivation takes up, in eV, with atoms exchanged with their elements and the Fermi level at mid-gap in Si₀.₇₅Ge₀.₂₅", "methods_and_checks": ["Plane-wave PAW DFT, with waves that fade out about a cutoff of 510 eV and end at 561, the one k-point (¼, ¼, ¼) and 0.01 eV of Gaussian smearing. The meta-GGA r²SCAN and the screened hybrid HSE06 each relaxed all the atoms, at a fixed lattice. The learned potential PET-MAD proposed the forms. Each defect is in its lowest held charge, and a group such as OH is whole unless a note says otherwise. A layer's band edges are calculated apart, in the same functional on a k-mesh, and lined up by the potential at its inner atoms. They are the bulk material's, and lack a thin layer's confinement, though a monolayer's are those of the lone sheet. A crystal's have r²SCAN's shift from spin–orbit coupling, which nothing else has, and a glass's lie in the tails of its bands. Against 10 measured activation energies of H₂'s reaction with dangling bonds and of the H's loss, with zero-point terms, HSE06 was 0.35 eV off on average (16% of their size). That missed our marks, but beat predicting no change between like cases. The others' mean misses were: HISS 0.36 eV (17%), r²SCAN 0.39 eV (18%). At the Si and Ge of a channel, its barriers counted from H₂ in the gas were on average 0.33 eV too low (21%), and its energies to free an H atom 0.48 eV too high (18%). Some of the measured barriers count from H₂ dissolved in the oxide, which could move that first error by 0.1 eV (6%) either way. Those are all in Si, SiGe, SiC or SiO₂, and no other material's, passivant's or step's energy was checked. r²SCAN's anharmonic X–H stretches were on average 2.6% from 12 measured ones, some of them on free surfaces. That failed our check, as it did no better between like cases than predicting no change. Against 10 measured levels of dangling bonds at Si and SiC under SiO₂, HSE06 was 0.58 eV off on average (28% of the gap). That failed our check, as it did no better between like cases than predicting no change. On Si its +1/0 levels were on average 0.31 eV too low (28%), and its 0/−1 levels 0.13 eV too high (12%). On SiC those of a C adatom over a second-layer C, which may not be the measured centre, were 2.01 eV too high (62%). Against 46 measured levels of main-group defects in bulk crystals, placed in the middle of such stacks' channels, HSE06 gave a value for 43, and was 0.13 eV off on average (7% of the gap). That missed our marks, but beat predicting no change between like cases. Against 24 measured levels of transition metals placed likewise, HSE06 was 0.18 eV off on average (13% of the gap). That passed our check. Against 9 measured levels in insulators, which are less surely assigned, HSE06 gave a value for 7, and was 0.54 eV off on average (8% of the insulator's calculated gap), mostly too low. That missed our marks, but beat predicting no change between like cases. Against 36 measured valence offsets at insulators, HSE06 was 0.73 eV off on average (36% of their size), mostly too low. That missed our marks, but beat predicting no change between like cases. HSE06's isotropic hyperfine couplings were a median of 22% from 9 measured ones. That missed our marks, but beat predicting no change between like cases. On SiO₂ on strained Si₀.₇₅Ge₀.₂₅(001): The disorder of so small a cell leaves a built-in field of about 0.5 V/nm in the film, in HSE06, which shifts its levels with depth. The alloy's order has two planes of pure Si and two of half Ge in turn, which a trend with depth will follow. The three planes beside interface 2 have no Ge."], "members": [{"member": "2 Cl", "note": "With the passivant: In HSE06's charge +1 the defect's rebonding has left Si94 short of a bond, about 5 Å away and 2.4 Å into the Si₀.₇₅Ge₀.₂₅ from interface 1, strained Si₀.₇₅Ge₀.₂₅(001) under SiO₂. In charge +1 an unpaired electron is centred there. A carrier on such an atom counts as staying at the defect, but the place given and the model of the images don't follow it there. ", "HSE06": -1.78, "HISS": -2.11, "r²SCAN": -2.21}, {"member": "2 F", "note": "With the passivant: In HSE06 these atoms have left their sites in the clean stack, by up to 1.7 Å: in charge +2, +1 and 0, Si98. The energies and levels of such a charge include that rearrangement.", "HSE06": -8.16, "HISS": -8.62, "r²SCAN": -8.57}, {"member": "2 H", "HSE06": -0.42, "HISS": -0.62, "r²SCAN": -0.44}, {"member": "Cl", "note": "At mid-gap HSE06 has the charge 0 when bare, and +1 with the passivant.", "HSE06": -1.29, "HISS": -1.57, "r²SCAN": -1.42}, {"member": "F", "note": "At mid-gap HSE06 has the charge 0 when bare, and +1 with the passivant.", "HSE06": -3.65, "HISS": -4.03, "r²SCAN": -3.72}, {"member": "H", "note": "At mid-gap HSE06 has the charge 0 when bare, and +1 with the passivant.", "HSE06": 0.48, "HISS": 0.38, "r²SCAN": 0.48}, {"member": "H and Cl", "HSE06": -1.79, "HISS": -2.08, "r²SCAN": -1.99}, {"member": "H and F", "HSE06": -4.32, "HISS": -4.71, "r²SCAN": -4.48}, {"member": "H and NH₂", "HSE06": -1.81, "HISS": -2.15, "r²SCAN": -1.9}, {"member": "H and OH", "HSE06": -3.72, "HISS": -4.1, "r²SCAN": -3.82}, {"member": "N", "note": "At mid-gap HSE06 has the charge 0 when bare, and −1 with the passivant. In HSE06's charge +1 the passivated vacancy has moved or spread, by the test that the bare one has. Such a charge's energies and levels include that rearrangement.", "HSE06": -1.08, "HISS": -1.14, "r²SCAN": -1.46}, {"member": "NH", "HSE06": -2.58, "HISS": -2.95, "r²SCAN": -2.71}, {"member": "OH", "note": "At mid-gap HSE06 has the charge 0 when bare, and +1 with the passivant.", "HSE06": -3.72, "HISS": -4.13, "r²SCAN": -3.75}, {"member": "S", "HSE06": -1.84, "HISS": -2.15, "r²SCAN": -1.94}], "agreement": {"margin": 0.05, "all methods": {"on_each_member's_sign": {"agree": 14, "disagree": 0}, "on_each_pair's_order": {"agree": 82, "disagree": 2, "too_close_to_tell": 7}}, "HISS against HSE06": {"on_each_member's_sign": {"agree": 14, "disagree": 0}, "on_each_pair's_order": {"agree": 84, "disagree": 0, "too_close_to_tell": 7}, "mean_difference": -0.307, "mean_absolute_difference_as_percent_of_the_mean_size": 11.7, "mean_absolute_difference_in_changes_between_members_as_percent_of_their_mean_size": 5.6}, "r²SCAN against HSE06": {"on_each_member's_sign": {"agree": 14, "disagree": 0}, "on_each_pair's_order": {"agree": 82, "disagree": 1, "too_close_to_tell": 8}, "mean_difference": -0.161, "mean_absolute_difference_as_percent_of_the_mean_size": 6.1, "mean_absolute_difference_in_changes_between_members_as_percent_of_their_mean_size": 6.9}}}, {"quantity": "the level +2/+1 with the passivant, in eV over the valence edge of Si₀.₇₅Ge₀.₂₅", "methods_and_checks": ["Plane-wave PAW DFT, with waves that fade out about a cutoff of 510 eV and end at 561, the one k-point (¼, ¼, ¼) and 0.01 eV of Gaussian smearing. The meta-GGA r²SCAN and the screened hybrid HSE06 each relaxed all the atoms, at a fixed lattice. The learned potential PET-MAD proposed the forms. Each defect is in its lowest held charge, and a group such as OH is whole unless a note says otherwise. A layer's band edges are calculated apart, in the same functional on a k-mesh, and lined up by the potential at its inner atoms. They are the bulk material's, and lack a thin layer's confinement, though a monolayer's are those of the lone sheet. A crystal's have r²SCAN's shift from spin–orbit coupling, which nothing else has, and a glass's lie in the tails of its bands. Against 10 measured activation energies of H₂'s reaction with dangling bonds and of the H's loss, with zero-point terms, HSE06 was 0.35 eV off on average (16% of their size). That missed our marks, but beat predicting no change between like cases. The others' mean misses were: HISS 0.36 eV (17%), r²SCAN 0.39 eV (18%). At the Si and Ge of a channel, its barriers counted from H₂ in the gas were on average 0.33 eV too low (21%), and its energies to free an H atom 0.48 eV too high (18%). Some of the measured barriers count from H₂ dissolved in the oxide, which could move that first error by 0.1 eV (6%) either way. Those are all in Si, SiGe, SiC or SiO₂, and no other material's, passivant's or step's energy was checked. r²SCAN's anharmonic X–H stretches were on average 2.6% from 12 measured ones, some of them on free surfaces. That failed our check, as it did no better between like cases than predicting no change. Against 10 measured levels of dangling bonds at Si and SiC under SiO₂, HSE06 was 0.58 eV off on average (28% of the gap). That failed our check, as it did no better between like cases than predicting no change. On Si its +1/0 levels were on average 0.31 eV too low (28%), and its 0/−1 levels 0.13 eV too high (12%). On SiC those of a C adatom over a second-layer C, which may not be the measured centre, were 2.01 eV too high (62%). Against 46 measured levels of main-group defects in bulk crystals, placed in the middle of such stacks' channels, HSE06 gave a value for 43, and was 0.13 eV off on average (7% of the gap). That missed our marks, but beat predicting no change between like cases. Against 24 measured levels of transition metals placed likewise, HSE06 was 0.18 eV off on average (13% of the gap). That passed our check. Against 9 measured levels in insulators, which are less surely assigned, HSE06 gave a value for 7, and was 0.54 eV off on average (8% of the insulator's calculated gap), mostly too low. That missed our marks, but beat predicting no change between like cases. Against 36 measured valence offsets at insulators, HSE06 was 0.73 eV off on average (36% of their size), mostly too low. That missed our marks, but beat predicting no change between like cases. HSE06's isotropic hyperfine couplings were a median of 22% from 9 measured ones. That missed our marks, but beat predicting no change between like cases. On SiO₂ on strained Si₀.₇₅Ge₀.₂₅(001): The disorder of so small a cell leaves a built-in field of about 0.5 V/nm in the film, in HSE06, which shifts its levels with depth. The alloy's order has two planes of pure Si and two of half Ge in turn, which a trend with depth will follow. The three planes beside interface 2 have no Ge."], "members": [{"member": "2 Cl", "note": "In HSE06 these two charges are never the lowest together. With the passivant: In HSE06's charge +1 the defect's rebonding has left Si94 short of a bond, about 5 Å away and 2.4 Å into the Si₀.₇₅Ge₀.₂₅ from interface 1, strained Si₀.₇₅Ge₀.₂₅(001) under SiO₂. In charge +1 an unpaired electron is centred there. A carrier on such an atom counts as staying at the defect, but the place given and the model of the images don't follow it there. ", "HSE06": -0.07, "HISS": 0.01, "TASK": -0.3}, {"member": "2 F", "note": "In HSE06 these two charges are never the lowest together. With the passivant: In HSE06 these atoms have left their sites in the clean stack, by up to 1.7 Å: in charge +2, +1 and 0, Si98. The energies and levels of such a charge include that rearrangement.", "HSE06": -0.04, "HISS": 0.05, "TASK": -0.3, "r²SCAN": -0.21}, {"member": "2 H", "note": "In HSE06 these two charges are never the lowest together.", "HISS": 0.4}, {"member": "H and F", "note": "In HSE06 these two charges are never the lowest together."}, {"member": "H and NH₂", "note": "In HSE06 these two charges are never the lowest together.", "HSE06": 0.22, "HISS": 0.34, "TASK": -0.12, "r²SCAN": 0.02}]}, {"quantity": "the level +2/0 with the passivant, in eV over the valence edge of Si₀.₇₅Ge₀.₂₅", "methods_and_checks": ["Plane-wave PAW DFT, with waves that fade out about a cutoff of 510 eV and end at 561, the one k-point (¼, ¼, ¼) and 0.01 eV of Gaussian smearing. The meta-GGA r²SCAN and the screened hybrid HSE06 each relaxed all the atoms, at a fixed lattice. The learned potential PET-MAD proposed the forms. Each defect is in its lowest held charge, and a group such as OH is whole unless a note says otherwise. A layer's band edges are calculated apart, in the same functional on a k-mesh, and lined up by the potential at its inner atoms. They are the bulk material's, and lack a thin layer's confinement, though a monolayer's are those of the lone sheet. A crystal's have r²SCAN's shift from spin–orbit coupling, which nothing else has, and a glass's lie in the tails of its bands. Against 10 measured activation energies of H₂'s reaction with dangling bonds and of the H's loss, with zero-point terms, HSE06 was 0.35 eV off on average (16% of their size). That missed our marks, but beat predicting no change between like cases. The others' mean misses were: HISS 0.36 eV (17%), r²SCAN 0.39 eV (18%). At the Si and Ge of a channel, its barriers counted from H₂ in the gas were on average 0.33 eV too low (21%), and its energies to free an H atom 0.48 eV too high (18%). Some of the measured barriers count from H₂ dissolved in the oxide, which could move that first error by 0.1 eV (6%) either way. Those are all in Si, SiGe, SiC or SiO₂, and no other material's, passivant's or step's energy was checked. r²SCAN's anharmonic X–H stretches were on average 2.6% from 12 measured ones, some of them on free surfaces. That failed our check, as it did no better between like cases than predicting no change. Against 10 measured levels of dangling bonds at Si and SiC under SiO₂, HSE06 was 0.58 eV off on average (28% of the gap). That failed our check, as it did no better between like cases than predicting no change. On Si its +1/0 levels were on average 0.31 eV too low (28%), and its 0/−1 levels 0.13 eV too high (12%). On SiC those of a C adatom over a second-layer C, which may not be the measured centre, were 2.01 eV too high (62%). Against 46 measured levels of main-group defects in bulk crystals, placed in the middle of such stacks' channels, HSE06 gave a value for 43, and was 0.13 eV off on average (7% of the gap). That missed our marks, but beat predicting no change between like cases. Against 24 measured levels of transition metals placed likewise, HSE06 was 0.18 eV off on average (13% of the gap). That passed our check. Against 9 measured levels in insulators, which are less surely assigned, HSE06 gave a value for 7, and was 0.54 eV off on average (8% of the insulator's calculated gap), mostly too low. That missed our marks, but beat predicting no change between like cases. Against 36 measured valence offsets at insulators, HSE06 was 0.73 eV off on average (36% of their size), mostly too low. That missed our marks, but beat predicting no change between like cases. HSE06's isotropic hyperfine couplings were a median of 22% from 9 measured ones. That missed our marks, but beat predicting no change between like cases. On SiO₂ on strained Si₀.₇₅Ge₀.₂₅(001): The disorder of so small a cell leaves a built-in field of about 0.5 V/nm in the film, in HSE06, which shifts its levels with depth. The alloy's order has two planes of pure Si and two of half Ge in turn, which a trend with depth will follow. The three planes beside interface 2 have no Ge."], "members": [{"member": "2 Cl", "note": "With the passivant: In HSE06's charge +1 the defect's rebonding has left Si94 short of a bond, about 5 Å away and 2.4 Å into the Si₀.₇₅Ge₀.₂₅ from interface 1, strained Si₀.₇₅Ge₀.₂₅(001) under SiO₂. In charge +1 an unpaired electron is centred there. A carrier on such an atom counts as staying at the defect, but the place given and the model of the images don't follow it there. ", "HSE06": -0.38, "TASK": -0.62}, {"member": "2 F", "note": "With the passivant: In HSE06 these atoms have left their sites in the clean stack, by up to 1.7 Å: in charge +2, +1 and 0, Si98. The energies and levels of such a charge include that rearrangement.", "HSE06": -0.74, "HISS": -0.61, "TASK": -1.22, "r²SCAN": -0.95}, {"member": "2 H", "HSE06": -0.83, "HISS": -0.78, "TASK": -1.16, "r²SCAN": -1.02}, {"member": "H and F", "HSE06": -0.68, "HISS": -0.56, "TASK": -1.05, "r²SCAN": -0.89}, {"member": "H and NH₂", "HSE06": -0.08, "HISS": 0.07, "TASK": -0.44, "r²SCAN": -0.28}]}, {"quantity": "the level +1/0 with the passivant, in eV over the valence edge of Si₀.₇₅Ge₀.₂₅", "methods_and_checks": ["Plane-wave PAW DFT, with waves that fade out about a cutoff of 510 eV and end at 561, the one k-point (¼, ¼, ¼) and 0.01 eV of Gaussian smearing. The meta-GGA r²SCAN and the screened hybrid HSE06 each relaxed all the atoms, at a fixed lattice. The learned potential PET-MAD proposed the forms. Each defect is in its lowest held charge, and a group such as OH is whole unless a note says otherwise. A layer's band edges are calculated apart, in the same functional on a k-mesh, and lined up by the potential at its inner atoms. They are the bulk material's, and lack a thin layer's confinement, though a monolayer's are those of the lone sheet. A crystal's have r²SCAN's shift from spin–orbit coupling, which nothing else has, and a glass's lie in the tails of its bands. Against 10 measured activation energies of H₂'s reaction with dangling bonds and of the H's loss, with zero-point terms, HSE06 was 0.35 eV off on average (16% of their size). That missed our marks, but beat predicting no change between like cases. The others' mean misses were: HISS 0.36 eV (17%), r²SCAN 0.39 eV (18%). At the Si and Ge of a channel, its barriers counted from H₂ in the gas were on average 0.33 eV too low (21%), and its energies to free an H atom 0.48 eV too high (18%). Some of the measured barriers count from H₂ dissolved in the oxide, which could move that first error by 0.1 eV (6%) either way. Those are all in Si, SiGe, SiC or SiO₂, and no other material's, passivant's or step's energy was checked. r²SCAN's anharmonic X–H stretches were on average 2.6% from 12 measured ones, some of them on free surfaces. That failed our check, as it did no better between like cases than predicting no change. Against 10 measured levels of dangling bonds at Si and SiC under SiO₂, HSE06 was 0.58 eV off on average (28% of the gap). That failed our check, as it did no better between like cases than predicting no change. On Si its +1/0 levels were on average 0.31 eV too low (28%), and its 0/−1 levels 0.13 eV too high (12%). On SiC those of a C adatom over a second-layer C, which may not be the measured centre, were 2.01 eV too high (62%). Against 46 measured levels of main-group defects in bulk crystals, placed in the middle of such stacks' channels, HSE06 gave a value for 43, and was 0.13 eV off on average (7% of the gap). That missed our marks, but beat predicting no change between like cases. Against 24 measured levels of transition metals placed likewise, HSE06 was 0.18 eV off on average (13% of the gap). That passed our check. Against 9 measured levels in insulators, which are less surely assigned, HSE06 gave a value for 7, and was 0.54 eV off on average (8% of the insulator's calculated gap), mostly too low. That missed our marks, but beat predicting no change between like cases. Against 36 measured valence offsets at insulators, HSE06 was 0.73 eV off on average (36% of their size), mostly too low. That missed our marks, but beat predicting no change between like cases. HSE06's isotropic hyperfine couplings were a median of 22% from 9 measured ones. That missed our marks, but beat predicting no change between like cases. On SiO₂ on strained Si₀.₇₅Ge₀.₂₅(001): The disorder of so small a cell leaves a built-in field of about 0.5 V/nm in the film, in HSE06, which shifts its levels with depth. The alloy's order has two planes of pure Si and two of half Ge in turn, which a trend with depth will follow. The three planes beside interface 2 have no Ge."], "members": [{"member": "2 Cl", "note": "In HSE06 these two charges are never the lowest together. With the passivant: In HSE06's charge +1 the defect's rebonding has left Si94 short of a bond, about 5 Å away and 2.4 Å into the Si₀.₇₅Ge₀.₂₅ from interface 1, strained Si₀.₇₅Ge₀.₂₅(001) under SiO₂. In charge +1 an unpaired electron is centred there. A carrier on such an atom counts as staying at the defect, but the place given and the model of the images don't follow it there. ", "HSE06": -0.69, "HISS": -0.49, "TASK": -0.93, "r²SCAN": -0.86}, {"member": "2 F", "note": "In HSE06 these two charges are never the lowest together. With the passivant: In HSE06 these atoms have left their sites in the clean stack, by up to 1.7 Å: in charge +2, +1 and 0, Si98. The energies and levels of such a charge include that rearrangement.", "HSE06": -1.44, "HISS": -1.28, "TASK": -2.13, "r²SCAN": -1.68}, {"member": "2 H", "note": "In HSE06 these two charges are never the lowest together.", "HSE06": -1.99, "HISS": -1.96, "TASK": -2.64, "r²SCAN": -2.28}, {"member": "Cl", "note": "In HSE06 these two charges are never the lowest together.", "HSE06": 0.94, "HISS": 1.13, "TASK": 0.65, "r²SCAN": 0.61}, {"member": "F", "note": "In HSE06 these two charges are never the lowest together.", "HSE06": 0.75, "HISS": 0.95, "TASK": 0.44, "r²SCAN": 0.45}, {"member": "H", "HSE06": 0.57, "HISS": 0.68, "TASK": 0.38, "r²SCAN": 0.34}, {"member": "H and F", "note": "In HSE06 these two charges are never the lowest together.", "HSE06": -1.87, "HISS": -1.77, "TASK": -2.43, "r²SCAN": -2.06}, {"member": "H and NH₂", "note": "In HSE06 these two charges are never the lowest together.", "HSE06": -0.37, "HISS": -0.21, "TASK": -0.75, "r²SCAN": -0.59}, {"member": "N", "note": "In HSE06 these two charges are never the lowest together. In HSE06's charge +1 the passivated vacancy has moved or spread, by the test that the bare one has. Such a charge's energies and levels include that rearrangement.", "HSE06": 0.3, "HISS": 0.38, "TASK": -0.1, "r²SCAN": -0.06}], "agreement": {"margin": 0.05, "HISS against HSE06": {"on_each_member's_sign": {"agree": 9, "disagree": 0}, "on_each_pair's_order": {"agree": 36, "disagree": 0}, "mean_difference": 0.137, "mean_absolute_difference_as_percent_of_the_mean_size": 13.8, "mean_absolute_difference_in_changes_between_members_as_percent_of_their_mean_size": 5.2}, "TASK against HSE06": {"on_each_member's_sign": {"agree": 8, "disagree": 1}, "on_each_pair's_order": {"agree": 36, "disagree": 0}, "mean_difference": -0.412, "mean_absolute_difference_as_percent_of_the_mean_size": 41.6, "mean_absolute_difference_in_changes_between_members_as_percent_of_their_mean_size": 15.7}, "r²SCAN against HSE06": {"on_each_member's_sign": {"agree": 8, "disagree": 1}, "on_each_pair's_order": {"agree": 36, "disagree": 0}, "mean_difference": -0.259, "mean_absolute_difference_as_percent_of_the_mean_size": 26.1, "mean_absolute_difference_in_changes_between_members_as_percent_of_their_mean_size": 5.7}}}, {"quantity": "the level +1/−1 with the passivant, in eV over the valence edge of Si₀.₇₅Ge₀.₂₅", "methods_and_checks": ["Plane-wave PAW DFT, with waves that fade out about a cutoff of 510 eV and end at 561, the one k-point (¼, ¼, ¼) and 0.01 eV of Gaussian smearing. The meta-GGA r²SCAN and the screened hybrid HSE06 each relaxed all the atoms, at a fixed lattice. The learned potential PET-MAD proposed the forms. Each defect is in its lowest held charge, and a group such as OH is whole unless a note says otherwise. A layer's band edges are calculated apart, in the same functional on a k-mesh, and lined up by the potential at its inner atoms. They are the bulk material's, and lack a thin layer's confinement, though a monolayer's are those of the lone sheet. A crystal's have r²SCAN's shift from spin–orbit coupling, which nothing else has, and a glass's lie in the tails of its bands. Against 10 measured activation energies of H₂'s reaction with dangling bonds and of the H's loss, with zero-point terms, HSE06 was 0.35 eV off on average (16% of their size). That missed our marks, but beat predicting no change between like cases. The others' mean misses were: HISS 0.36 eV (17%), r²SCAN 0.39 eV (18%). At the Si and Ge of a channel, its barriers counted from H₂ in the gas were on average 0.33 eV too low (21%), and its energies to free an H atom 0.48 eV too high (18%). Some of the measured barriers count from H₂ dissolved in the oxide, which could move that first error by 0.1 eV (6%) either way. Those are all in Si, SiGe, SiC or SiO₂, and no other material's, passivant's or step's energy was checked. r²SCAN's anharmonic X–H stretches were on average 2.6% from 12 measured ones, some of them on free surfaces. That failed our check, as it did no better between like cases than predicting no change. Against 10 measured levels of dangling bonds at Si and SiC under SiO₂, HSE06 was 0.58 eV off on average (28% of the gap). That failed our check, as it did no better between like cases than predicting no change. On Si its +1/0 levels were on average 0.31 eV too low (28%), and its 0/−1 levels 0.13 eV too high (12%). On SiC those of a C adatom over a second-layer C, which may not be the measured centre, were 2.01 eV too high (62%). Against 46 measured levels of main-group defects in bulk crystals, placed in the middle of such stacks' channels, HSE06 gave a value for 43, and was 0.13 eV off on average (7% of the gap). That missed our marks, but beat predicting no change between like cases. Against 24 measured levels of transition metals placed likewise, HSE06 was 0.18 eV off on average (13% of the gap). That passed our check. Against 9 measured levels in insulators, which are less surely assigned, HSE06 gave a value for 7, and was 0.54 eV off on average (8% of the insulator's calculated gap), mostly too low. That missed our marks, but beat predicting no change between like cases. Against 36 measured valence offsets at insulators, HSE06 was 0.73 eV off on average (36% of their size), mostly too low. That missed our marks, but beat predicting no change between like cases. HSE06's isotropic hyperfine couplings were a median of 22% from 9 measured ones. That missed our marks, but beat predicting no change between like cases. On SiO₂ on strained Si₀.₇₅Ge₀.₂₅(001): The disorder of so small a cell leaves a built-in field of about 0.5 V/nm in the film, in HSE06, which shifts its levels with depth. The alloy's order has two planes of pure Si and two of half Ge in turn, which a trend with depth will follow. The three planes beside interface 2 have no Ge."], "members": [{"member": "Cl", "HSE06": 0.86, "HISS": 1.14, "TASK": 0.47, "r²SCAN": 0.56}, {"member": "F", "HSE06": 0.68, "HISS": 0.97, "r²SCAN": 0.41}, {"member": "N", "note": "In HSE06's charge +1 the passivated vacancy has moved or spread, by the test that the bare one has. Such a charge's energies and levels include that rearrangement.", "HSE06": 0.18, "TASK": -0.18, "r²SCAN": -0.09}, {"member": "OH", "HSE06": 1.09, "HISS": 1.39, "TASK": 0.79, "r²SCAN": 0.81}]}, {"quantity": "the level 0/−1 with the passivant, in eV over the valence edge of Si₀.₇₅Ge₀.₂₅", "methods_and_checks": ["Plane-wave PAW DFT, with waves that fade out about a cutoff of 510 eV and end at 561, the one k-point (¼, ¼, ¼) and 0.01 eV of Gaussian smearing. The meta-GGA r²SCAN and the screened hybrid HSE06 each relaxed all the atoms, at a fixed lattice. The learned potential PET-MAD proposed the forms. Each defect is in its lowest held charge, and a group such as OH is whole unless a note says otherwise. A layer's band edges are calculated apart, in the same functional on a k-mesh, and lined up by the potential at its inner atoms. They are the bulk material's, and lack a thin layer's confinement, though a monolayer's are those of the lone sheet. A crystal's have r²SCAN's shift from spin–orbit coupling, which nothing else has, and a glass's lie in the tails of its bands. Against 10 measured activation energies of H₂'s reaction with dangling bonds and of the H's loss, with zero-point terms, HSE06 was 0.35 eV off on average (16% of their size). That missed our marks, but beat predicting no change between like cases. The others' mean misses were: HISS 0.36 eV (17%), r²SCAN 0.39 eV (18%). At the Si and Ge of a channel, its barriers counted from H₂ in the gas were on average 0.33 eV too low (21%), and its energies to free an H atom 0.48 eV too high (18%). Some of the measured barriers count from H₂ dissolved in the oxide, which could move that first error by 0.1 eV (6%) either way. Those are all in Si, SiGe, SiC or SiO₂, and no other material's, passivant's or step's energy was checked. r²SCAN's anharmonic X–H stretches were on average 2.6% from 12 measured ones, some of them on free surfaces. That failed our check, as it did no better between like cases than predicting no change. Against 10 measured levels of dangling bonds at Si and SiC under SiO₂, HSE06 was 0.58 eV off on average (28% of the gap). That failed our check, as it did no better between like cases than predicting no change. On Si its +1/0 levels were on average 0.31 eV too low (28%), and its 0/−1 levels 0.13 eV too high (12%). On SiC those of a C adatom over a second-layer C, which may not be the measured centre, were 2.01 eV too high (62%). Against 46 measured levels of main-group defects in bulk crystals, placed in the middle of such stacks' channels, HSE06 gave a value for 43, and was 0.13 eV off on average (7% of the gap). That missed our marks, but beat predicting no change between like cases. Against 24 measured levels of transition metals placed likewise, HSE06 was 0.18 eV off on average (13% of the gap). That passed our check. Against 9 measured levels in insulators, which are less surely assigned, HSE06 gave a value for 7, and was 0.54 eV off on average (8% of the insulator's calculated gap), mostly too low. That missed our marks, but beat predicting no change between like cases. Against 36 measured valence offsets at insulators, HSE06 was 0.73 eV off on average (36% of their size), mostly too low. That missed our marks, but beat predicting no change between like cases. HSE06's isotropic hyperfine couplings were a median of 22% from 9 measured ones. That missed our marks, but beat predicting no change between like cases. On SiO₂ on strained Si₀.₇₅Ge₀.₂₅(001): The disorder of so small a cell leaves a built-in field of about 0.5 V/nm in the film, in HSE06, which shifts its levels with depth. The alloy's order has two planes of pure Si and two of half Ge in turn, which a trend with depth will follow. The three planes beside interface 2 have no Ge."], "members": [{"member": "Cl", "note": "In HSE06 these two charges are never the lowest together.", "HSE06": 0.78, "HISS": 1.15}, {"member": "F", "note": "In HSE06 these two charges are never the lowest together.", "HSE06": 0.61, "HISS": 1.0, "TASK": 0.27, "r²SCAN": 0.36}, {"member": "H", "HSE06": 0.65, "HISS": 1.03, "TASK": 0.41, "r²SCAN": 0.42}, {"member": "N", "note": "In HSE06 these two charges are never the lowest together. In HSE06's charge +1 the passivated vacancy has moved or spread, by the test that the bare one has. Such a charge's energies and levels include that rearrangement.", "HSE06": 0.06, "HISS": 0.28, "TASK": -0.26, "r²SCAN": -0.13}]}]}